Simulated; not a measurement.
{"formula": "YScO2Se", "space_group": "P2_1/m", "property": "self-trapping of a carrier as a small polaron", "of": {"carrier": "electron"}, "method": {"name": "r²SCAN supercell at one k-point, searched from several distortions in PBEsol, with the carrier's self-interaction avoided by taking its energy from an orbital of the distorted, neutral cell and its forces from a run with a twentieth of it", "program": "VASP 6.6.1, with our DFT code for the permittivities", "known_error": "In 34 cases in oxides and halides, of which only three were free holes, it agreed with measurement on whether a carrier traps itself."}, "notes": ["A starting distortion around a single atom was calculated for Sc and Y, and for no other element.", "Only a few of the crystal's bonds and sites were distorted, so a trap elsewhere isn't ruled out.", "The remaining notes are on the crystal's structure and ground state.", "The gap in r²SCAN is typically 20 to 30% too narrow, by our tests."], "structure": {"cell": {"a": 6.378, "b": 3.935, "c": 7.322, "beta": 110.66}, "sites": [["Y", "2e", 0.1879, 0.25, 0.4343], ["Sc", "2e", 0.1562, 0.25, 0.9269], ["O", "2e", 0.9691, 0.25, 0.1038], ["O", "2e", 0.9861, 0.25, 0.6333], ["Se", "2e", 0.5328, 0.25, 0.2551]], "relaxed_in": "r²SCAN", "starting_structure": "a calculated one from the Alexandria database"}, "values": {"trapping_energy_eV": 0.0}, "ground_state": {"method": "r²SCAN", "program": "our DFT code", "energy_above_hull_meV_per_atom": 5, "magnetic_order": "none"}, "notes_on_the_results": {"notes": ["The supercell has 60 atoms, and its images lie 10.1 Å apart. In that cell, at one mean-value k-point, away from Γ, VASP relaxed three starting distortions with PBEsol, in which none bound the electron, and then the likeliest of them with r²SCAN. In r²SCAN, at that k-point, the undistorted cell's lowest empty orbital is 49% on Y, 39% on Sc, 6% on O and 6% on Se, counting only what lies within spheres about the atoms, which would miss much of it if it is s-like.", "No self-trapped electron was found. From the likeliest starting structure it spread too far to count as localised in both functionals, even when the forces that it exerts on the atoms were artificially increased. So the trapping energy is given as 0. A large polaron, wider than the cell, isn't ruled out."]}, "run_times": {"this_property": ["Our DFT code, r²SCAN single point (10 atoms, 54 k-points): 9 s on 4 vCPUs (AMD EPYC).", "Our DFT code, r²SCAN DFPT Γ-point phonons, permittivity and Born charges with their ground state (10 atoms, 54 k-points, further k-points of its own for the field's response): 26 s on 16 vCPUs (AMD EPYC).", "pydefect, finite-size charge corrections, 2 runs: 2 to 3 s each on 4 vCPUs (AMD EPYC)."]}}